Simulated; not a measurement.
{"formula": "Ta4ZnSi", "space_group": "P4/mcc", "property": "relaxed structure and formation energy", "method": {"name": "r²SCAN", "program": "dft", "known_error": "On alloys and other crystals with few anions or none in our tests, it missed measured formation enthalpies by 0.05 eV per atom and volumes by 1.5% on average. Its competing phases and elements may have used any of our builds. Put on one zero, their energies agreed within 0.13 meV per atom in nine of ten, but about one magnetic run in fifty ended in another state."}, "notes": ["A learned potential took the relaxation's first steps, and DFT finished it. No distortion of lower symmetry was looked for, except any that an order of spins or orbitals brings, so the crystal may be unstable against one.", "The values with spin–orbit coupling rest on a further run, with no atom moved. All the others leave it out.", "The hull is built from a list of measured and predicted phases of these elements, in the same method. Most of those were relaxed by a learned potential and then loosely by DFT, which in a few left the potential's cell as it was.", "In our tests the cohesive energies of 22 transition metals missed by 0.4 eV per atom on average, and a compound carries its elements' errors in proportion.", "The states at the Fermi level are averaged over about 0.1 eV.", "The formation energy is relative to bcc Ta, hcp Zn and diamond Si."], "structure": {"cell": {"a": 6.215, "c": 5.041}, "sites": [["Ta", "8m", 0.1625, 0.3449, 0], ["Zn", "2a", 0, 0, 0.25], ["Si", "2c", 0.5, 0.5, 0.25]], "relaxed_in": "r²SCAN", "before_relaxation": {"source": "a calculated one from the Alexandria database", "space_group": "P4/mcc", "cell": {"a": 6.255, "c": 5.065}, "sites": [["Ta", "8m", 0.1625, 0.3458, 0], ["Zn", "2a", 0, 0, 0.25], ["Si", "2c", 0.5, 0.5, 0.25]]}}, "values": {"formation_energy_eV_per_atom": -0.34, "energy_above_hull_meV_per_atom": 30, "cohesive_energy_eV_per_atom": 6.67, "band_gap_eV": 0.0, "states_at_fermi_level_per_eV_per_atom": 0.56, "unenhanced_sommerfeld_coefficient_mJ_per_K2_per_mol_of_atoms": 1.32, "density_g_per_cm3": 13.94, "volume_Å3_per_atom": 16.22, "magnetic_order": "none", "formation_energy_with_spin_orbit_eV_per_atom": -0.348, "band_gap_with_spin_orbit_eV": 0.0, "states_at_fermi_level_with_spin_orbit_per_eV_per_atom": 0.62, "dimensions_of_bonding": 3, "is_polar": false, "nearest_neighbours_Å": {"Si–Si": 2.52, "Zn–Zn": 2.52, "Ta–Si": 2.63}, "neighbours": {"Ta": "2 Si at 2.63 Å, 2 Zn at 2.68 Å and 11 Ta at 2.79 to 3.35 Å", "Zn": "2 Zn at 2.52 Å and 8 Ta at 2.68 Å", "Si": "2 Si at 2.52 Å and 8 Ta at 2.63 Å"}, "lowest_mixture_of_other_formulas": [{"formula": "Ta3Si", "space_group": "P4_2/n", "share_of_atoms": 0.667, "formation_energy_eV_per_atom": -0.482, "structure_is_from": "the Materials Project"}, {"formula": "Ta6Zn7", "space_group": "R-3m", "share_of_atoms": 0.217, "formation_energy_eV_per_atom": -0.154, "structure_is_from": "the Materials Project"}, {"formula": "Ta4Zn3", "space_group": "P6/mmm", "share_of_atoms": 0.117, "formation_energy_eV_per_atom": -0.128, "structure_is_from": "Alexandria"}], "energy_above_that_mixture_meV_per_atom": 30}, "notes_on_the_results": {"notes": ["Another structure of this formula, one built by analogy with a form of Ta₄NiSi, in space group I422, lies 18 meV per atom below the crystal. That structure has a formation energy of −0.358 eV per atom and 16.2 Å³ per atom, and is listed with 6 atoms in its primitive cell. On its own mesh of k-points, that structure's gap is zero in r²SCAN.", "No lower state came from starting with parallel spins."]}, "run_times": {"relaxation_and_ground_state": ["The learned potential PET-MAD, first guess at the structure, which DFT may not use (12 atoms): 13 s on 4 vCPUs (AMD EPYC).", "r²SCAN single point, 5 runs (12 atoms): from 10 s (48 k-points, spin-polarised) to 17 s (432 k-points) on 4 vCPUs (AMD EPYC), summing to 63 s.", "r²SCAN relaxation (12 atoms, 180 k-points, 6 steps): 9 s on 16 vCPUs (AMD EPYC).", "r²SCAN single point with band energies (12 atoms, 250 k-points, bands at 115 k-points): 7 s on 16 vCPUs (AMD EPYC).", "r²SCAN single point with density of states (12 atoms, 108 k-points, 864-point k-mesh for the density of states): 21 s on 4 vCPUs (AMD EPYC).", "r²SCAN+SOC single point with density of states (12 atoms, 108 k-points, 864-point k-mesh for the density of states): 20 s on 16 vCPUs (AMD EPYC).", "Together these used 16 vCPU-minutes."]}}